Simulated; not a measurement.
{"formula": "GdCdTiSbO7", "space_group": "Imma", "property": "effective masses", "method": {"name": "r²SCAN without spin–orbit coupling or phonons, as the bare bands' conductivity masses, averaged over each edge's carriers at 300 K", "program": "The DFT code and BoltzTraP2 26.3.1", "known_error": "We have no test on magnets or on bands as narrow as its holes', whose masses depend strongly on the functional, and whose real carriers often hop as small polarons."}, "notes": ["A carrier's mass is the harmonic mean over directions.", "The distance to the next band is the least at one k-point, among the states within 0.1 eV of the edge.", "The moments are held in their order, which a real crystal may have lost at 300 K. Another order, even of nearly the same energy, can halve or double a heavy mass.", "Coordinates of k are in the reciprocal axes of the conventional cell.", "The remaining notes are on the crystal's structure and ground state.", "In a wide-gap oxide of Ti, V, Nb, Ta, Mo or W, the gap in r²SCAN is typically 0 to 15% below the measured edge of absorption, by our tests.", "r²SCAN can choose the wrong magnetic order, or give one to a crystal that really has none."], "values": {"electron_mass_mₑ": 2.2, "electron_masses_by_direction_mₑ": {"along a": 1.9, "along b": 2.2, "along c": 2.6}, "electron_density_of_states_mass_mₑ": 1.9, "effective_density_of_conduction_states_at_300_K_per_cm3": 6.6e+19, "conduction_bottom_at": "Γ", "distance_to_the_next_conduction_band_of_its_spin_eV": 0.23, "hole_mass_mₑ": 3.3, "hole_masses_by_direction_mₑ": {"along b": 1.8, "along a": 4.6, "along c": 7.3}, "hole_density_of_states_mass_mₑ": 4.8, "effective_density_of_valence_states_at_300_K_per_cm3": 2.6e+20, "valence_top_at": "zone-boundary point k = (0, 0.5, 0.5)", "distance_to_the_next_valence_band_of_its_spin_eV": 0.01}, "structure": {"cell": {"a": 7.156, "b": 7.381, "c": 10.197}, "sites": [["Gd", "4a", 0, 0, 0], ["Cd", "4c", 0.25, 0.25, 0.25], ["Ti", "4d", 0.25, 0.25, 0.75], ["Sb", "4b", 0, 0, 0.5], ["O", "4e", 0, 0.25, 0.1266], ["O", "4e", 0, 0.25, 0.4222], ["O", "4e", 0, 0.25, 0.8234], ["O", "16j", 0.203, 0.0567, 0.6223]], "relaxed_in": "r²SCAN", "starting_structure": "a calculated one from the Materials Project"}, "ground_state": {"method": "r²SCAN", "program": "dft", "energy_above_hull_meV_per_atom": 0, "magnetic_order": "antiferromagnetic"}, "run_times": {"this_property": ["r²SCAN single point with band energies, 5 runs (22 atoms, 144 k-points, spin-polarised): from 27 s (bands at 258 k-points) to 75 s (bands at 289 k-points) on 16 vCPUs, summing to 3.8 min.", "BoltzTraP2, band interpolation and Boltzmann transport (22 atoms, 20 bands, 564 irreducible k-points): 9 s on 4 vCPUs (Intel Xeon).", "Together these used 61 vCPU-minutes."]}}